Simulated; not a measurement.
{"formula": "Ti3MnRu2", "space_group": "P4/mmm", "property": "altermagnetism and spin splitting", "method": {"name": "r²SCAN", "program": "dft", "known_error": "Its classing of a given order agreed with a second analysis for all 137 antiferromagnets in our tests, so it is as sure as the calculated order and structure."}, "notes": ["The remaining notes are on the crystal's structure and ground state.", "r²SCAN can give a metal moments that are too large, or that the real one lacks, and can choose the wrong order."], "structure": {"cell": {"a": 3.06, "c": 9.234}, "sites": [["Ti", "1a", 0, 0, 0], ["Ti", "2g", 0, 0, 0.331], ["Mn", "1d", 0.5, 0.5, 0.5], ["Ru", "2h", 0.5, 0.5, 0.1661]], "relaxed_in": "r²SCAN", "starting_structure": "a calculated one from the Open Quantum Materials Database"}, "values": {"is_altermagnet": false, "largest_spin_moment_within_a_sphere_μB": 2.71}, "ground_state": {"method": "r²SCAN", "program": "dft", "energy_above_hull_meV_per_atom": 2, "magnetic_order": "antiferromagnetic"}, "notes_on_the_results": {"notes": ["In the calculated order, spins are parallel out to 9.18 Å, and opposed in all of the Mn–Mn pairs at 9.23 Å and in none at 9.68 Å. The real crystal's pattern can be another.", "It isn't an altermagnet, since a translation takes one spin's atoms to the other's, which makes the two spins' bands the same at every k-point. None of the orders that were searched is one."]}}